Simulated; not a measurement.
{"formula": "Nb3Zn2N", "space_group": "P4_132", "property": "electric field gradients and quadrupole couplings", "method": {"name": "r²SCAN", "program": "dft", "known_error": "In our tests on 74 crystals, 83 quadrupole couplings of various elements lay typically 10% from the measured ones, and within 25% four times in five, though small ones can be far off."}, "notes": ["The gradients are for atoms at rest. Vzz is the tensor's principal value of largest size. A coupling is the size of eQVzz/h, for the isotope's tabulated quadrupole moment Q (Stone, IAEA, INDC(NDS)-0833, 2021)."], "caution": "Some of these results are doubtful; see the notes after them.", "structure": {"cell": {"a": 6.977}, "sites": [["Nb", "12d", 0.125, 0.2077, 0.4577], ["Zn", "8c", 0.0719, 0.0719, 0.0719], ["N", "4a", 0.375, 0.375, 0.375]], "relaxed_in": "r²SCAN", "starting_structure": "a calculated one from the Alexandria database"}, "values": {"sites": {"Nb": {"Vzz_1e21_V_per_m2": 12.6, "asymmetry": 0.28, "Vzz_axis": "at 75° to its shortest bond (to N)", "isotope": "93Nb", "quadrupole_coupling_size_MHz": 97.3, "highest_NQR_line_MHz": 16.1}, "Zn": {"Vzz_1e21_V_per_m2": -2.85, "asymmetry": 0.0, "isotope": "67Zn", "quadrupole_coupling_size_MHz": 8.4, "highest_NQR_line_MHz": 2.52}, "N": {"Vzz_1e21_V_per_m2": -0.47, "asymmetry": 0.0, "isotope": "14N", "quadrupole_coupling_size_MHz": 0.232, "highest_NQR_line_MHz": 0.174}}}, "ground_state": {"method": "r²SCAN", "program": "dft", "energy_above_hull_meV_per_atom": 0, "magnetic_order": "none"}, "notes_on_the_results": {"notes": ["By Löwdin's projections, Nb's d orbitals hold 4.44 electrons, and dxy + dx²−y² − (dxz + dyz)/2 − dz² is +0.04, with z along the axis of Vzz. These counts move charge from anions to cations, so they compare only between sites with like neighbours, and to about 0.03 electron. A positive imbalance makes Vzz more positive, but uneven p orbitals, which aren't counted, often outweigh it.", "At Zn and N, a coarser mesh of k-points may change the gradient by up to a quarter, or by 0.04 × 10²¹ V/m² where it is small."]}, "run_times": {"this_property": ["r²SCAN single point with electric field gradients (24 atoms, 9×9×9 k-mesh): 25 s on 16 vCPUs (AMD EPYC).", "r²SCAN single point with electric field gradients (24 atoms, 256 k-points): 35 s on 4 vCPUs (AMD EPYC).", "r²SCAN single point (24 atoms, 256 k-points): 51 s on 4 vCPUs (AMD EPYC).", "Together these used 12 vCPU-minutes."]}}